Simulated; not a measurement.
{"formula": "Sc5AgGa2", "space_group": "I4/mcm", "property": "orbital make-up of the electronic states", "method": {"name": "r²SCAN, with Löwdin's projections of the states", "program": "our DFT code", "known_error": "In our tests on 61 crystals, our DFT code and VASP agreed within 0.05 eV on a centre and 1 point on a share nine times in ten, but another choice of orbitals often changes a share by 10 to 60% of itself, and typically moves a centre by 0.1 eV, or by 0.3 for an early metal's d and 0.7 for a metal's p."}, "notes": ["Our DFT code projects the states on free atoms' orbitals, made orthogonal by Löwdin's method, and our own script averages over energy, so counts and shares are approximate.", "A shell's centre is the mean energy of the middle 80% of its filled states, over all its element's atoms, and its marks are the means around their 10% and 90% points. Its count includes its share of the bonds, so a formally empty shell has one too.", "Energies are from the Fermi level, and states are counted down to −12 eV, or −17 for Sc 3d, Ga 4s and Ga 4p. A shell may have gaps between its marks, so its centre is a mean and needn't be a level. Weight in a distant band can pull a mark far out, and the centre too.", "Densities of states are of both spins, and are converged to about 5%, except beside narrow peaks and in dips. Those at the Fermi level are averaged over about 0.1 eV, so beside a steep edge they take in its tail.", "The rest of the states lies in shells that aren't named, such as most elements' outer s, or in no orbital, as between the atoms. Most metals' empty p shells aren't projected on, so their neighbours' counts and shares take in part of that weight.", "The d shell of Sc is wide enough to take in part of the neighbours' states, so its weight in the filled states and at the Fermi level can be too high."], "structure": {"cell": {"a": 7.095, "c": 13.488}, "sites": [["Sc", "4c", 0, 0, 0], ["Sc", "16l", 0.1682, 0.6682, 0.1457], ["Ag", "4a", 0, 0, 0.25], ["Ga", "8h", 0.3733, 0.8733, 0]], "relaxed_in": "r²SCAN", "starting_structure": "a calculated one from the Alexandria database"}, "values": {"filled_shells": {"Sc 3d": {"electrons_per_atom": 1.8, "centre_eV": -1.32, "lower_mark_eV": -4.4, "upper_mark_eV": -0.2}, "Ag 4d": {"electrons_per_atom": 9.7, "centre_eV": -5.24, "lower_mark_eV": -5.3, "upper_mark_eV": -5.1}, "Ga 4s": {"electrons_per_atom": 1.2, "centre_eV": -6.56, "lower_mark_eV": -8.3, "upper_mark_eV": -3.4}, "Ga 4p": {"electrons_per_atom": 2.8, "centre_eV": -2.09, "lower_mark_eV": -5.2, "upper_mark_eV": -0.7}}, "states_at_the_fermi_level_per_eV_per_atom": 0.9, "mean_states_per_eV_per_atom_in_ranges_from_the_fermi_level": {"−1.5 to 0 eV": 0.82, "−0.3 to 0 eV": 0.67, "0 to 0.3 eV": 1.22, "0 to 1.5 eV": 1.14}, "shares_at_the_fermi_level_percent": {"Sc 3d": 77, "Ga 4p": 6, "Ag 4d": 1, "the rest": 16}, "states_at_the_fermi_level_per_eV_per_atom_of_its_element": {"Sc 3d": 1.11, "Ag 4d": 0.036, "Ga 4s": 0.017, "Ga 4p": 0.21}}, "ground_state": {"method": "r²SCAN", "program": "our DFT code", "energy_above_hull_meV_per_atom": 39, "magnetic_order": "none"}, "notes_on_the_results": {"notes": ["Within 1.5 eV of the Fermi level the density of states, per eV and atom and averaged over about 0.1 eV, is highest (1.74) at +0.65 eV. It stays above half of that from −0.03 to +1.13 eV. Within 1.5 eV of the Fermi level it is lowest (0.37) at the upper end of that range."]}, "run_times": {"this_property": ["Our DFT code, r²SCAN single point with density of states (16 atoms, 6×6×6 k-mesh, 11×11×11 k-mesh for the density of states): 46 s on 16 vCPUs (Intel Xeon)."]}}